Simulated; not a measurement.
{"formula": "Hf2Se3", "space_group": "Cc", "property": "electric field gradients and quadrupole couplings", "method": {"name": "r²SCAN", "program": "dft", "known_error": "In our tests on 74 crystals, 83 quadrupole couplings of various elements lay typically 10% from the measured ones, and within 25% four times in five, though small ones can be far off."}, "notes": ["The gradients are for atoms at rest. Vzz is the tensor's principal value of largest size. A coupling is the size of eQVzz/h, for the isotope's tabulated quadrupole moment Q (Stone, IAEA, INDC(NDS)-0833, 2021). A site's number counts its element's sites in the structure's order.", "Spin–orbit coupling is left out, which can move the gradients at and beside Hf. In our tests it moved some heavy elements' by next to nothing, and Bi's in Bi₂Se₃ by over half."], "caution": "Some of these results are doubtful; see the notes after them.", "values": {"sites": {"Hf1": {"Vzz_1e21_V_per_m2": -6.83, "asymmetry": 0.99, "isotope": "177Hf", "quadrupole_coupling_size_MHz": 556, "highest_NQR_line_MHz": 107}, "Hf2": {"Vzz_1e21_V_per_m2": -3.52, "asymmetry": 0.24, "Vzz_axis": "at 67° to its shortest bond (to Se)", "isotope": "177Hf", "quadrupole_coupling_size_MHz": 287, "highest_NQR_line_MHz": 61.1}, "Hf3": {"Vzz_1e21_V_per_m2": -10.9, "asymmetry": 0.49, "Vzz_axis": "at 54° to its shortest bond (to Se)", "isotope": "177Hf", "quadrupole_coupling_size_MHz": 889, "highest_NQR_line_MHz": 186}, "Hf4": {"Vzz_1e21_V_per_m2": -6.81, "asymmetry": 0.6, "Vzz_axis": "at 50° to its shortest bond (to Se)", "isotope": "177Hf", "quadrupole_coupling_size_MHz": 555, "highest_NQR_line_MHz": 114}, "Se1": {"Vzz_1e21_V_per_m2": 1.58, "asymmetry": 0.49}, "Se2": {"Vzz_1e21_V_per_m2": -4.62, "asymmetry": 0.78}, "Se3": {"Vzz_1e21_V_per_m2": -3.17, "asymmetry": 0.91}, "Se4": {"Vzz_1e21_V_per_m2": 4.33, "asymmetry": 0.87}, "Se5": {"Vzz_1e21_V_per_m2": 2.36, "asymmetry": 0.86}, "Se6": {"Vzz_1e21_V_per_m2": 5.41, "asymmetry": 0.61}}}, "structure": {"cell": {"a": 11.178, "b": 6.45, "c": 13.072, "beta": 106.54}, "sites": [["Hf", "4a", 0, 0.0855, 0], ["Hf", "4a", 0.0779, 0.4153, 0.233], ["Hf", "4a", 0.1675, 0.4184, 0.4998], ["Hf", "4a", 0.3261, 0.087, -0.0018], ["Se", "4a", 0.0393, 0.2396, 0.6267], ["Se", "4a", 0.12, 0.0828, 0.3679], ["Se", "4a", 0.2156, 0.2428, 0.1302], ["Se", "4a", 0.2894, 0.4165, 0.8676], ["Se", "4a", 0.3689, 0.2527, 0.6275], ["Se", "4a", 0.4551, 0.0825, 0.3719]], "relaxed_in": "r²SCAN", "starting_structure": "a calculated one from the Materials Project"}, "ground_state": {"method": "r²SCAN", "program": "dft", "energy_above_hull_meV_per_atom": 18, "magnetic_order": "none"}, "notes_on_the_results": {"notes": ["At Se1, Se2, Se3, Se4, Se5 and Se6, a coarser mesh of k-points may change the gradient by up to a quarter, or by 0.04 × 10²¹ V/m² where it is small.", "Where the asymmetry is near 1, Vzz's sign and axis say little.", "The remaining notes are on the crystal's structure and ground state.", "Learned potentials relaxed some other structures of this formula and put them higher, and DFT didn't calculate them, so one may still be lower."]}, "run_times": {"this_property": ["r²SCAN single point with electric field gradients, 2 runs (20 atoms): 73 s (200 k-points) and 2.0 min (500 k-points) on 16 vCPUs (AMD EPYC)."]}}